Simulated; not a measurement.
{"formula": "RaTa6O16", "space_group": "Amm2", "property": "electric field gradients and quadrupole couplings", "method": {"name": "r²SCAN", "program": "dft", "known_error": "In our tests on 74 crystals, 83 quadrupole couplings of various elements lay typically 10% from the measured ones, and within 25% four times in five, though small ones can be far off."}, "notes": ["The gradients are for atoms at rest. Vzz is the tensor's principal value of largest size. A coupling is the size of eQVzz/h, for the isotope's tabulated quadrupole moment Q (Stone, IAEA, INDC(NDS)-0833, 2021). A site's number counts its element's sites in the structure's order.", "Spin–orbit coupling is left out, which can move the gradients at and beside Ta. In our tests it moved some heavy elements' by next to nothing, and Bi's in Bi₂Se₃ by over half.", "We haven't compared a gradient at Ra with measurement, so the known error doesn't cover it.", "The remaining notes are on the crystal's structure and ground state.", "Nearly all the compounds of Ra from which the hull is built are copies of like elements' compounds, so a missing competing phase is likelier than usual.", "The gap in r²SCAN is typically 20 to 30% too narrow, by our tests."], "caution": "Some of these results are doubtful; see the notes after them.", "values": {"sites": {"Ra": {"Vzz_1e21_V_per_m2": -35.6, "asymmetry": 0.6}, "Ta1": {"Vzz_1e21_V_per_m2": 26.2, "asymmetry": 0.34, "isotope": "181Ta", "quadrupole_coupling_size_MHz": 2005, "highest_NQR_line_MHz": 425}, "Ta2": {"Vzz_1e21_V_per_m2": -41.4, "asymmetry": 0.17, "isotope": "181Ta", "quadrupole_coupling_size_MHz": 3174, "highest_NQR_line_MHz": 678}, "Ta3": {"Vzz_1e21_V_per_m2": -24.7, "asymmetry": 0.89, "isotope": "181Ta", "quadrupole_coupling_size_MHz": 1892, "highest_NQR_line_MHz": 371}, "Ta4": {"Vzz_1e21_V_per_m2": -19.3, "asymmetry": 0.52, "isotope": "181Ta", "quadrupole_coupling_size_MHz": 1477, "highest_NQR_line_MHz": 308}, "O1": {"Vzz_1e21_V_per_m2": 1.35, "asymmetry": 0.54, "Vzz_axis": "along a (towards a neighbouring Ta)", "isotope": "17O", "quadrupole_coupling_size_MHz": 0.833, "highest_NQR_line_MHz": 0.238}, "O2": {"Vzz_1e21_V_per_m2": 0.81, "asymmetry": 0.3, "Vzz_axis": "along a (towards a neighbouring Ta)", "isotope": "17O", "quadrupole_coupling_size_MHz": 0.501, "highest_NQR_line_MHz": 0.148}, "O3": {"Vzz_1e21_V_per_m2": -3.86, "asymmetry": 0.6, "Vzz_axis": "along a", "isotope": "17O", "quadrupole_coupling_size_MHz": 2.39, "highest_NQR_line_MHz": 0.676}, "O4": {"Vzz_1e21_V_per_m2": -5.47, "asymmetry": 0.55, "Vzz_axis": "along a", "isotope": "17O", "quadrupole_coupling_size_MHz": 3.38, "highest_NQR_line_MHz": 0.964}, "O5": {"Vzz_1e21_V_per_m2": 2.96, "asymmetry": 0.68, "Vzz_axis": "along a (towards a neighbouring Ta)", "isotope": "17O", "quadrupole_coupling_size_MHz": 1.83, "highest_NQR_line_MHz": 0.512}, "O6": {"Vzz_1e21_V_per_m2": -1.4, "asymmetry": 0.31, "Vzz_axis": "at 90° to its shortest bond (to Ta)", "isotope": "17O", "quadrupole_coupling_size_MHz": 0.866, "highest_NQR_line_MHz": 0.255}, "O7": {"Vzz_1e21_V_per_m2": -3.38, "asymmetry": 0.9, "Vzz_axis": "along a", "isotope": "17O", "quadrupole_coupling_size_MHz": 2.09, "highest_NQR_line_MHz": 0.563}, "O8": {"Vzz_1e21_V_per_m2": -3.44, "asymmetry": 0.61, "Vzz_axis": "along a", "isotope": "17O", "quadrupole_coupling_size_MHz": 2.13, "highest_NQR_line_MHz": 0.601}, "O9": {"Vzz_1e21_V_per_m2": 2.67, "asymmetry": 0.74, "Vzz_axis": "at 15° to its shortest bond (to Ta)", "isotope": "17O", "quadrupole_coupling_size_MHz": 1.65, "highest_NQR_line_MHz": 0.456}, "O10": {"Vzz_1e21_V_per_m2": -5.83, "asymmetry": 0.4, "Vzz_axis": "along a", "isotope": "17O", "quadrupole_coupling_size_MHz": 3.61, "highest_NQR_line_MHz": 1.05}}}, "structure": {"cell": {"a": 3.886, "b": 10.285, "c": 15.258}, "sites": [["Ra", "2a", 0, 0, 0.0023], ["Ta", "2b", 0.5, 0, 0.1996], ["Ta", "2b", 0.5, 0, 0.4117], ["Ta", "4e", 0.5, 0.1856, 0.5867], ["Ta", "4e", 0.5, 0.1862, 0.8335], ["O", "2a", 0, 0, 0.1923], ["O", "2a", 0, 0, 0.4081], ["O", "2b", 0.5, 0, 0.5458], ["O", "2b", 0.5, 0, 0.8755], ["O", "4d", 0, 0.1788, 0.8516], ["O", "4d", 0, 0.1915, 0.5835], ["O", "4e", 0.5, 0.1218, 0.2996], ["O", "4e", 0.5, 0.1274, 0.1023], ["O", "4e", 0.5, 0.151, 0.7129], ["O", "4e", 0.5, 0.2005, 0.4513]], "relaxed_in": "r²SCAN", "starting_structure": "a guess, made by putting other elements into another crystal's structure, with its cell estimated from like compounds, by learned potentials and a fit to DFT's volumes"}, "ground_state": {"method": "r²SCAN", "program": "dft", "energy_above_hull_meV_per_atom": 14, "magnetic_order": "none"}, "notes_on_the_results": {"notes": ["By Löwdin's projections, O10's p orbital along the axis of Vzz holds 1.75 electrons, and the two across it 1.63 each on average; O3's p orbital along the axis of Vzz holds 1.72 electrons, and the two across it 1.63 each on average; O4's p orbital along the axis of Vzz holds 1.73 electrons, and the two across it 1.63 each on average. These counts move charge from anions to cations, so they compare only between sites with like neighbours, and to about 0.03 electron. In our tests an imbalance of under 0.2 electron followed the gradient poorly.", "Where the asymmetry is near 1, Vzz's sign and axis say little."]}, "run_times": {"this_property": ["r²SCAN single point with electric field gradients (23 atoms, 120 k-points): 58 s on 4 vCPUs (Intel Xeon).", "r²SCAN single point (23 atoms, 120 k-points): 2.1 min on 4 vCPUs (Intel Xeon).", "Together these used 12 vCPU-minutes."]}}